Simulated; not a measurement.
{"property": "core-level binding energies and their shifts (XPS)", "surface": "bare MgO(100)", "species": "WF6 (tungsten hexafluoride), adsorbed whole. Its W is bonded to 1 O of the surface; 4 of its F are each bonded to 1 Mg of the surface. Within the slab 1 Mg–O bond opened.", "structure_from": "r²SCAN+rVV10 in our DFT code relaxed it, after a search with a learned potential. It's the lowest structure found in which the adsorbate stays whole, and its reactions, which may lead lower, weren't searched for. In that functional it lies at -2.30 eV from the clean slab and the free adsorbate.", "series": ["Core levels after adsorption of compounds of W on bare MgO(100), changing the ligands", "Core levels after adsorption of the compounds MF6 on bare MgO(100), changing the central atom M", "Core levels after adsorption of WF6 on bare oxides, changing the oxide"], "slab": "The slab was cut from the bulk crystal, with 3 planes, of which the lowest is held. Its back is bare and relaxed. Here its cell has 48 Mg, 48 O, W and 6 F in all, on 1.41 nm², which makes 0.71 of the added species per nm².", "definition": "A binding energy is the energy that takes one electron out of that atom's core shell, with the other electrons relaxed and the nuclei held, as in the main line of an X-ray photoelectron spectrum (XPS). It counts from the clean face's vacuum level, with the substrate's own lines held where they are on the clean face, as spectra are aligned in practice. A measured spectrum counts from the sample's Fermi level, and so lies several eV lower, so it's the distances between the lines here, the substrate's included, that compare with one. A shift is this line less the other, so that a positive one is a higher binding energy. Its initial-state part is the change in the depth of the shell's Kohn–Sham level without a hole, and its final-state part is the rest, which is negative where the hole is better screened. Satellites, multiplets and vibrations are left out.", "method": "Plane-wave PAW DFT in VASP 6.6.1, in r²SCAN, HSE06 and PBEsol, all on that one structure, with a cutoff of 450 eV, real-space projectors, Gaussian smearing of 0.05 eV, the Γ point, and the Coulomb kernel cut off across the vacuum. The PAW files are Mg_GW, O, W_sv_GW and F. Each energy is the difference of two self-consistent total energies, with and without the hole (ΔSCF). The hole is spherical and has no spin, and the rest of the core is frozen. The runs have no spin. The electron leaves the slab. Our own classical correction turns the thin slab, with a hole in every cell, into a thick solid with one hole. It treats the hole as a charge in a layered dielectric (after Komsa and Pasquarello, Phys. Rev. Lett. 110, 095505, 2013), whose permittivity is the slab's own answer to a field in r²SCAN. With a hole the bands' fillings are held, with few or no empty bands, so VASP's warnings of too few bands and of their order are expected. The energy is minimised until a step gains under 3 meV, or for at most 16 steps (twice, if those still gain over 30), in PBEsol from the ground state's orbitals, and then in each other functional from the last one's. That aims at the state which grows out of the ground state, though where the hole pulls an empty level down, electrons can drift into it. Charges are Bader's, from critic2, and count the hole's own. They're only a rough guide to a shift, since a hole makes its atom's basin swell, and the border between two atoms of one element moves easily. So a species' gain of Bader electrons overstates what the hole draws from the slab, most of all where its atom is bonded to the surface. A bond here is a distance within about 0.4 Å of the sum of two covalent radii.", "scale": "The calculation gives only differences, so each functional is made to match one measured line of each element, which no shift depends on: W 4f7/2 at 31.4 eV from the Fermi level in tungsten (as given by the X-Ray Data Booklet), with HSE06 made to match r²SCAN on a smaller cell of it; F 1s at 694.31 eV in HF gas (as given by Beach, 1985); Mg 2p3/2 at 49.5 eV from the Fermi level in magnesium (as given by the X-Ray Data Booklet), with HSE06 made to match r²SCAN on MgCp2 gas instead; O 1s at 539.9 eV in H2O gas (as given by Ozaki et al., 2016). ", "known_errors": "Our lab check was on OH, water and small molecules on oxides, half of them on TiO₂. r²SCAN missed 14 measured shifts between two lines of one element in one sample by 0.30 eV on average, or 11% of their mean size (HSE06 by 0.31 eV and PBEsol by 0.29 eV), and by 1.1 at most, and had the right sign in 14 of the 14 of 0.2 eV or more. It missed 4 distances between lines of unlike elements by 0.34 eV on average, or 0.16% (HSE06 by 0.26 eV and PBEsol by 0.53 eV), and by 0.5 at most. That met our own marks. It had no case like this one, with such a species on this sort of substrate, so these values' errors may be larger. A transition metal's own line in a compound is less sure: r²SCAN missed 6 measured shifts of Ti, Cr, Fe and Co between gases by 0.45 eV on average, or 18% (HSE06 by 0.30 eV). The scale of W and Mg is set in a metallic crystal, and carries over to other materials less well. On such scales r²SCAN's binding energies of gases were off from measurements by -0.1 to +0.1 eV for Sn, -1.2 to -0.3 eV for Ti, -1.1 to -0.3 eV for Cr, +0.3 to +0.4 eV for Fe and +0.2 to +0.9 eV for Co (at most 0.3%), and no other element was tested. A distance between such a line and another element's has that error too, and shifts between like compounds should be surer. On the molecules by which we chose the PAW files, r²SCAN's shifts differed on average from those of all-electron PySCF, whose whole core relaxes, by 0.07 eV for W (1%; 4 molecules; 0.03 eV in the final-state part alone), 0.03 eV for F (3%; 8 molecules; 0.01 eV in the final-state part alone), 0.29 eV for Mg (12%; 4 molecules; 0.07 eV in the final-state part alone) and 0.03 eV for O (2%; 8 molecules; 0.05 eV in the final-state part alone). In tests on a few insulators and semiconductors, a line moved by 0.03 eV on average and 0.16 at most with the holes twice as far apart, at the same coverage (21 holes, in PBEsol); by 0.03 eV on average and 0.10 at most with a thicker slab (9 holes, in PBEsol); by 0.01 eV on average and 0.08 at most with a finer k-mesh (15 holes, in PBEsol); by 0.03 eV on average and 0.13 at most with a cutoff of 600 eV and exact projectors (9 holes, in r²SCAN). Between our thin slabs of one compound, the distance of the substrate's own lines from each other varies by up to about 0.4 eV (0.7 in SrTiO₃). No shift of a surface species from a free molecule was checked against measurements, and such a one also has the error of the face's vacuum level. The lines are for this coverage, and include the field of the species in the other cells. In three PBEsol tests outside metals, a quarter of the coverage moved a line by 0.14 to 0.37 eV, or 14 to 27% of the species' change to the vacuum level. A line also depends on its structure: bonds 0.02 Å shorter moved one molecule's Hf 4f by 0.22 eV.", "substrate": {"about": "Its own lines are of a hole on one atom near the clean slab's middle, which is only 2 Å under its outermost atoms, moved by their initial-state shifts to the mean of that element's atoms there.", "binding_energy_eV": {"Mg 2p3/2": {"r²SCAN": 53.14, "HSE06": 53.14, "PBEsol": 53.01}, "O 1s": {"r²SCAN": 533.87, "HSE06": 533.69, "PBEsol": 534.04}}, "electronic_permittivity_in_the_slab's_middle_in_r²SCAN": 3.1, "change_of_the_vacuum_level_from_the_clean_face's_in_r²SCAN_eV": 0.97}, "lines": [{"line": "W 4f7/2", "atom": "W1", "which_is": "W in WF6, bonded to 6 F, and to O of the surface", "atoms_like_it_with_itself": 1, "bond_lengths_ang": {"F": [1.86, 1.86, 1.93, 1.93, 1.93, 1.93], "surface O": [1.94]}, "height_over_the_clean_face's_outermost_heavy_atom_ang": 2.4, "binding_energy_eV": {"r²SCAN": null, "HSE06": null, "PBEsol": null}}, {"line": "F 1s", "atom": "F2", "which_is": "F in WF6, bonded to W, and to Mg of the surface", "atoms_like_it_with_itself": 4, "bond_lengths_ang": {"W": [1.93], "surface Mg": [2.06]}, "height_over_the_clean_face's_outermost_heavy_atom_ang": 2.1, "doubt": "Its energy was slow to settle, probably as electrons drifted into a level that the hole pulls down. So every functional's value may include some or all of that transfer, and a measured line may be split, or lie higher. ", "binding_energy_eV": {"r²SCAN": 690.5, "HSE06": 690.52, "PBEsol": 690.47}, "shifts": [{"from": "free WF6's F bonded to W", "eV": {"r²SCAN": -2.89, "HSE06": -2.93, "PBEsol": -2.88}, "initial-state_part_in_r²SCAN_eV": -1.83, "final-state_part_in_r²SCAN_eV": -1.06}], "in_r²SCAN": {"bader_charge_without_and_with_the_hole_e": [-0.68, 0.0], "species'_gain_of_bader_electrons_with_the_hole": 0.23, "correction_for_the_hole's_images_already_included_eV": 2.13}}, {"line": "F 1s", "atom": "F3", "which_is": "F in WF6, bonded to W", "atoms_like_it_with_itself": 2, "bond_lengths_ang": {"W": [1.86]}, "height_over_the_clean_face's_outermost_heavy_atom_ang": 3.9, "doubt": "Its energy was slow to settle, probably as electrons drifted into a level that the hole pulls down. So every functional's value may include some or all of that transfer, and a measured line may be split, or lie higher. ", "binding_energy_eV": {"r²SCAN": 689.73, "HSE06": 689.89, "PBEsol": 689.7}, "shifts": [{"from": "free WF6's F bonded to W", "eV": {"r²SCAN": -3.67, "HSE06": -3.56, "PBEsol": -3.64}, "initial-state_part_in_r²SCAN_eV": -2.16, "final-state_part_in_r²SCAN_eV": -1.51}], "in_r²SCAN": {"bader_charge_without_and_with_the_hole_e": [-0.56, 0.06], "species'_gain_of_bader_electrons_with_the_hole": 0.44, "correction_for_the_hole's_images_already_included_eV": 2.22}}, {"line": "Mg 2p3/2", "atom": "Mg4", "which_is": "surface Mg bonded to 5 O, and to F of the species", "atoms_like_it_with_itself": 4, "bond_lengths_ang": {"O": [2.01, 2.11, 2.11, 2.14, 2.28], "species F": [2.06]}, "height_over_the_clean_face's_outermost_heavy_atom_ang": 0.1, "binding_energy_eV": {"r²SCAN": 53.95, "HSE06": 54.02, "PBEsol": 53.8}, "shifts": [{"from": "the substrate's own line", "eV": {"r²SCAN": 0.81, "HSE06": 0.88, "PBEsol": 0.79}, "initial-state_part_in_r²SCAN_eV": 0.57, "final-state_part_in_r²SCAN_eV": 0.24}], "in_r²SCAN": {"bader_charge_without_and_with_the_hole_e": [1.68, 2.3], "correction_for_the_hole's_images_already_included_eV": 1.93}}, {"line": "O 1s", "atom": "O5", "which_is": "surface O bonded to 4 Mg, and to W of the species", "atoms_like_it_with_itself": 1, "bond_lengths_ang": {"Mg": [2.27, 2.28, 2.28, 2.28], "species W": [1.94]}, "height_over_the_clean_face's_outermost_heavy_atom_ang": 0.5, "doubt": "Its energy was slow to settle, probably as electrons drifted into a level that the hole pulls down. So every functional's value may include some or all of that transfer, and a measured line may be split, or lie higher. ", "binding_energy_eV": {"r²SCAN": 535.59, "HSE06": 535.58, "PBEsol": 535.65}, "shifts": [{"from": "the substrate's own line", "eV": {"r²SCAN": 1.72, "HSE06": 1.88, "PBEsol": 1.62}, "initial-state_part_in_r²SCAN_eV": 2.1, "final-state_part_in_r²SCAN_eV": -0.38}], "in_r²SCAN": {"bader_charge_without_and_with_the_hole_e": [-1.35, -0.83], "correction_for_the_hole's_images_already_included_eV": 2.06}}], "agreement_of_the_functionals": {"shifts_whose_sign_they_agree_on": 4, "shifts_whose_sign_they_disagree_on": 0, "their_mean_span": "0.13 eV, or 6% of the shifts' mean size"}, "clean_face's_top_atoms'_binding_energies_in_r²SCAN_eV": ["O bonded to 5 Mg, 0.0 Å deep: 533.71", "Mg bonded to 5 O, 0.0 Å deep: 53.87"], "structure": {"about": "In Å, with z along the outward normal. The atoms with lines are numbered, and the rest of the species and the slab's nearest atoms follow.", "cell_ang": [[11.866, 0.0, 0.0], [0.0, 11.866, 0.0], [0.0, 0.0, 19.0]], "atoms": ["W1 0.00 0.00 0.00", "F2 1.43 -1.24 -0.36", "F3 0.00 1.16 1.46", "Mg4 -1.58 1.57 -2.39", "O5 0.00 0.00 -1.94", "F 0.00 -1.16 1.46", "F -1.43 1.24 -0.36", "F -1.43 -1.24 -0.36", "F 1.43 1.24 -0.36", "O -3.00 2.99 -2.47", "Mg -1.58 -1.57 -2.39", "Mg 1.58 -1.57 -2.39", "Mg 1.58 1.57 -2.39", "O 0.00 2.97 -2.46", "O -2.98 0.00 -2.49", "O -1.46 1.46 -4.52", "Mg 0.00 0.00 -4.65", "Mg -4.47 1.48 -2.49", "Mg -1.48 4.46 -2.49", "O 2.98 0.00 -2.49", "Mg -2.97 2.97 -4.57", "Mg -2.96 0.00 -4.55", "Mg 0.00 2.96 -4.54", "O 0.00 -2.97 -2.46", "O 3.00 2.99 -2.47", "O 3.00 -3.00 -2.47", "O -3.00 -3.00 -2.47", "O -1.46 -1.46 -4.52", "O 1.46 -1.46 -4.52", "O 1.46 1.46 -4.52"]}, "run_times": ["the ground state of a slab in VASP, in PBEsol and then r²SCAN and then HSE06, with its answer to a field (103 atoms): 860 s on 16 vCPUs (AMD EPYC).", "a core hole of a slab in VASP, in PBEsol and then r²SCAN and then HSE06, 5 runs (103 atoms): 349 to 674 s each on 16 vCPUs (AMD EPYC, Intel Xeon).", "a core hole of a slab in VASP, in r²SCAN and then HSE06 (103 atoms): 786 s on 16 vCPUs (Intel Xeon)."]}